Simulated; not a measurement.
{"formula": "Gd2CuO4", "space_group": "Cmce", "property": "relaxed structure and formation energy", "method": {"name": "r²SCAN", "program": "dft", "known_error": "On oxides and halides in our tests, it missed measured formation enthalpies by 0.07 eV per atom and volumes by 1% on average. Its competing phases and elements may have used any of our builds. Put on one zero, their energies agreed within 0.13 meV per atom in nine of ten, but about one magnetic run in fifty ended in another state."}, "notes": ["A learned potential took the relaxation's first steps, and DFT finished it. No distortion of lower symmetry was looked for, except any that an order of spins or orbitals brings, so the crystal may be unstable against one.", "The hull is built from a list of measured and predicted phases of these elements, in the same method. Most of those were relaxed by a learned potential and then loosely by DFT, which in a few left the potential's cell as it was.", "In our tests the cohesive energies of 22 transition metals missed by 0.4 eV per atom on average, and a compound carries its elements' errors in proportion.", "A label such as O1 counts that element's sites, in the structure's order.", "The formation energy is relative to ferromagnetic hcp Gd, fcc Cu and O₂ molecules.", "r²SCAN can choose the wrong magnetic order, or give one to a crystal that really has none."], "caution": "Some of these results are doubtful; see the notes after them.", "structure": {"cell": {"a": 11.949, "b": 5.494, "c": 5.493}, "sites": [["Gd", "8d", 0.3487, 0, 0], ["Cu", "4a", 0, 0, 0], ["O", "8e", 0.25, 0.2428, 0.25], ["O", "8f", 0, 0.2193, 0.7198]], "relaxed_in": "r²SCAN", "before_relaxation": {"source": "a calculated one from the Open Quantum Materials Database", "space_group": "Cmce", "cell": {"a": 11.814, "b": 5.472, "c": 5.473}, "sites": [["Gd", "8d", 0.349, 0, 0], ["Cu", "4a", 0, 0, 0], ["O", "8e", 0.25, 0.2447, 0.25], ["O", "8f", 0, 0.2267, 0.7274]]}}, "values": {"formation_energy_eV_per_atom": -2.879, "energy_above_hull_meV_per_atom": 0, "cohesive_energy_eV_per_atom": 6.21, "band_gap_eV": 0.52, "gap_is_direct": false, "least_direct_gap_eV": 1.12, "density_g_per_cm3": 8.14, "volume_Å3_per_atom": 12.88, "magnetic_order": "antiferromagnetic", "kind_of_order_is_decided_in_this_method": true, "net_moment_μB_per_formula_unit": 0.0, "dimensions_of_bonding": 3, "is_polar": false, "nearest_neighbours_Å": {"Cu–O": 1.95, "Gd–O": 2.25}, "neighbours": {"Gd": "8 O (6 at 2.25 to 2.49 and 2 at 2.83 Å) [GdO₈ cube]", "Cu": "4 O (2 at 1.95 and 2 at 1.96 Å) [CuO₄ square]", "O1": "4 Gd (2 at 2.25 and 2 at 2.30 Å)", "O2": "2 Cu at 1.95 and 1.96 Å (166° apart) and 4 Gd (2 at 2.49 and 2 at 2.83 Å)"}, "shortest_distances_of_other_pairs_Å": {"Gd–Cu": 3.29, "Gd–Gd": 3.61, "Cu–Cu": 3.88}, "lowest_mixture_of_other_formulas": [{"formula": "Gd2O3", "space_group": "Ia-3", "share_of_atoms": 0.714, "formation_energy_eV_per_atom": -3.722, "structure_is_from": "the Materials Project"}, {"formula": "CuO", "space_group": "C2/c", "share_of_atoms": 0.286, "formation_energy_eV_per_atom": -0.771, "structure_is_from": "the Materials Project"}], "energy_above_that_mixture_meV_per_atom": 0}, "measured": ["Measured on Gd2CuO4 (I4/mmm): band gap 1.41 eV (powder, diffuse reflectance).", "Measured on Gd2CuO4 (I4/mmm): optical gap 1.36 eV.", "Measured on Gd2CuO4 (I4/mmm): volume 12.85 Å³/atom (diffraction).", "Measured on Gd2CuO4 (I4/mmm): volume 12.75 Å³/atom (diffraction)."], "notes_on_the_results": {"notes": ["Through its 8 O, Gd shares a face with 1 Gd, edges with 8 Gd and 4 Cu, and corners with 4 Gd. Through its 4 O, Cu shares edges with 8 Gd, and corners with 4 Cu (Cu–O–Cu 166°).", "Another structure of this formula, one from the Materials Project in space group I4/mmm, lies 3 meV per atom above the crystal, which counts as a tie, and has nearly the same volume.", "The band gap is indirect, from the zone-boundary point k = (1, 0, 0.5) to the zone-boundary point k = (0.5, 0.5, 0.5). The least direct gap lies at a point near k = (0.06, 0.52, 0.49). Here k is in the reciprocal axes of the conventional cell.", "Without a U, the gap in r²SCAN of a compound with moments on an open d shell can be several times too narrow."]}, "run_times": {"relaxation_and_ground_state": ["The learned potential PET-OMat, first guess at the structure, which DFT may not use (14 atoms): 8 s on 4 vCPUs (Intel Xeon).", "r²SCAN single point, 6 runs (14 atoms, spin-polarised): from 16 s (75 k-points) to 30 s (144 k-points, light settings) on 4 vCPUs (AMD EPYC), summing to 2.4 min.", "r²SCAN single point, 13 runs (spin-polarised, light settings): from 8 s (14 atoms, 144 k-points) to 34 s (28 atoms, 80 k-points) on 16 vCPUs, summing to 3.2 min.", "r²SCAN relaxation, 7 runs (14 atoms, spin-polarised): from 16 s (200 k-points, 3 steps) to 50 s (200 k-points, 6 steps) on 16 vCPUs (AMD EPYC), summing to 3.6 min.", "r²SCAN single point, 6 runs (spin-polarised, light settings): from 25 s to 79 s (both of those: 14 atoms, 144 k-points) on 16 vCPUs (AMD EPYC), summing to 4.8 min.", "r²SCAN single point (14 atoms, 75 k-points, spin-polarised): 14 s on 4 vCPUs (AMD EPYC).", "r²SCAN relaxation (14 atoms, 200 k-points, spin-polarised, 6 steps): 21 s on 16 vCPUs (AMD EPYC).", "r²SCAN single point with band energies, 3 runs (14 atoms, 200 k-points, spin-polarised): from 25 s (bands at 15 k-points) to 56 s (bands at 201 k-points) on 16 vCPUs (AMD EPYC), summing to 1.8 min.", "Together these used 3.9 vCPU-hours."]}}